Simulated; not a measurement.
{"formula": "CaPd2Zn10", "space_group": "Fmmm", "property": "relaxed structure and formation energy", "method": {"name": "r²SCAN", "program": "dft", "known_error": "On alloys and other crystals with few anions or none in our tests, it missed measured formation enthalpies by 0.05 eV per atom and volumes by 1.5% on average. Its competing phases and elements may have used any of our builds. Put on one zero, their energies agreed within 0.13 meV per atom in nine of ten, but about one magnetic run in fifty ended in another state."}, "notes": ["A learned potential took the relaxation's first steps, and DFT finished it. No distortion of lower symmetry was looked for, except any that an order of spins or orbitals brings, so the crystal may be unstable against one.", "The hull is built from a list of measured and predicted phases of these elements, in the same method. Most of those were relaxed by a learned potential and then loosely by DFT, which in a few left the potential's cell as it was.", "In our tests the cohesive energies of 22 transition metals missed by 0.4 eV per atom on average, and a compound carries its elements' errors in proportion.", "The states at the Fermi level are averaged over about 0.1 eV.", "A label such as Zn1 counts that element's sites, in the structure's order.", "The formation energy is relative to fcc Ca, fcc Pd (ferromagnetic in r²SCAN, unlike the real metal; the moments lower that metal by about 10 meV per Pd atom) and hcp Zn.", "Our list of phases has no other structure of this formula, so none was compared."], "values": {"formation_energy_eV_per_atom": -0.286, "energy_above_hull_meV_per_atom": 64, "cohesive_energy_eV_per_atom": 2.21, "band_gap_eV": 0.0, "states_at_fermi_level_per_eV_per_atom": 0.35, "unenhanced_sommerfeld_coefficient_mJ_per_K2_per_mol_of_atoms": 0.83, "density_g_per_cm3": 7.36, "volume_Å3_per_atom": 15.73, "magnetic_order": "none", "dimensions_of_bonding": 3, "is_polar": false, "nearest_neighbours_Å": {"Zn–Zn": 2.57, "Pd–Zn": 2.58, "Ca–Zn": 3.07}, "neighbours": {"Ca": "16 Zn (4 at 3.07, 8 at 3.30 and 4 at 3.37 Å) and 4 Pd at 3.36 Å", "Pd": "8 Zn (4 at 2.58 and 4 at 2.67 Å), 2 Pd at 2.68 Å and 2 Ca at 3.36 Å [icosahedron]", "Zn1": "10 Zn (4 at 2.57, 2 at 2.68 and 4 at 2.75 Å) and 2 Ca at 3.37 Å [icosahedron]", "Zn2": "8 Zn at 2.57 to 2.91 Å, 2 Pd at 2.58 Å and 2 Ca at 3.30 Å [distorted icosahedron]", "Zn3": "11 Zn at 2.60 to 3.29 Å, 2 Pd at 2.67 Å and 1 Ca at 3.07 Å"}, "lowest_mixture_of_other_formulas": [{"formula": "Ca2Pd4Zn13", "space_group": "R3m", "share_of_atoms": 0.522, "formation_energy_eV_per_atom": -0.43, "structure_is_from": "our own calculations"}, {"formula": "Ca4Zn51", "space_group": "R-3", "share_of_atoms": 0.302, "formation_energy_eV_per_atom": -0.196, "structure_is_from": "the Materials Project"}, {"formula": "PdZn3", "space_group": "I4/mmm", "share_of_atoms": 0.176, "formation_energy_eV_per_atom": -0.376, "structure_is_from": "the Materials Project"}], "energy_above_that_mixture_meV_per_atom": 64}, "structure": {"cell": {"a": 5.358, "b": 12.388, "c": 12.326}, "sites": [["Ca", "4a", 0, 0, 0], ["Pd", "8d", 0.25, 0, 0.25], ["Zn", "8e", 0.25, 0.25, 0], ["Zn", "16m", 0, 0.111, 0.3902], ["Zn", "16m", 0, 0.1728, 0.1788]], "relaxed_in": "r²SCAN", "before_relaxation": {"source": "a calculated one from the Alexandria database", "space_group": "Fmmm", "cell": {"a": 5.482, "b": 12.431, "c": 12.528}, "sites": [["Ca", "4a", 0, 0, 0], ["Pd", "8d", 0.25, 0, 0.25], ["Zn", "8e", 0.25, 0.25, 0], ["Zn", "16m", 0, 0.1102, 0.3907], ["Zn", "16m", 0, 0.1727, 0.1776]]}}, "notes_on_the_results": {"notes": ["No lower state came from starting with parallel spins."]}, "run_times": {"relaxation_and_ground_state": ["The learned potential PET-MAD, first guess at the structure, which DFT may not use (13 atoms): 9 s on 4 vCPUs (Intel Xeon).", "r²SCAN single point, 4 runs (13 atoms): from 11 s (160 k-points, light settings) to 17 s (160 k-points, spin-polarised, light settings) on 4 vCPUs (AMD EPYC), summing to 57 s.", "r²SCAN single point (13 atoms, 500 k-points): 10 s on 16 vCPUs (AMD EPYC).", "r²SCAN relaxation (13 atoms, 180 k-points, 6 steps): 14 s on 16 vCPUs (AMD EPYC).", "r²SCAN single point with band energies (13 atoms, 256 k-points, bands at 223 k-points): 19 s on 16 vCPUs (AMD EPYC).", "Together these used 16 vCPU-minutes."]}}